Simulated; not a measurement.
{"formula": "LaZnSbO", "space_group": "P4/nmm", "property": "point defect", "of": {"defect": "La vacancy"}, "method": {"name": "r²SCAN supercell at one k-point, searched from several starting structures in PBEsol, corrected for its size, and set against HSE06's band edges", "program": "VASP 6.6.1, with our DFT code for the band edges and the permittivity, and pydefect 0.10.1 for the correction"}, "notes": ["Charges from +1 to −3 were calculated, in a supercell of 48 atoms whose images lie 9.5 Å apart. There, at one mean-value k-point, away from Γ, VASP relaxed nine defect structures with PBEsol, and then, with r²SCAN, the best at each charge that the defect held. A relaxation stops, often at its first step in the second functional, once it is predicted to gain under 4 meV more in the first or 8 meV in the second, and that gain is counted. One that runs out of steps may have up to 50 meV left. The size correction (after Kumagai and Oba) uses a static permittivity of 24 to 26 by axis, from our DFT code's perturbation theory with r²SCAN. That functional gives this crystal a direct gap of only 0.20 eV, so the permittivity is a rough one, from a coarse k-mesh that avoids the points of high symmetry.", "At a charge of −1 or above, the vacancy's holes can bond the anions around it in many ways. So further starting structures brought those anions together, or moved one towards the empty site. The most promising new structures, if any, were also relaxed in r²SCAN, and count where it finds them clearly lower. A still lower one isn't ruled out.", "O₂ is taken as no richer than at 1000 K and 1 bar, and all else is at 0 K.", "The remaining notes are on the crystal's structure and ground state.", "With spin–orbit coupling a gap in r²SCAN is usually too narrow, so it needn't be nearer the real one than the gap without."], "caution": "Some of these results are doubtful; see the notes after them.", "values": {"host_band_gap_eV": 0.58, "stable_charges": [0, -1, -2, -3], "transition_levels": [{"charges": "0/-1", "above_valence_band_eV": 0.01, "below_conduction_band_eV": 0.57, "kind": "shallow acceptor"}, {"charges": "-1/-2", "above_valence_band_eV": 0.05, "below_conduction_band_eV": 0.53, "kind": "shallow acceptor"}, {"charges": "-2/-3", "above_valence_band_eV": 0.11, "below_conduction_band_eV": 0.47, "kind": "shallow acceptor"}], "formation_energy_with_fermi_level_at_valence_band_top_eV": {"0": 2.01, "-1": 2.02, "-2": 2.07, "-3": 2.18}, "formation_energy_with_fermi_level_in_mid_gap_eV": 1.31, "growth_for_these_energies": {"favours_the_defect": "most", "chemical_potentials_from_elements_at_0_K_eV": {"La": -4.39}, "in_equilibrium_with": ["solid ZnSb₂ (structure by analogy)", "solid La₂O₃ from the Materials Project", "solid ZnO from the Materials Project"]}, "opposite_growth": {"chemical_potentials_from_elements_at_0_K_eV": {"La": -2.51}, "in_equilibrium_with": ["solid La₂SbO₂ from our own calculations", "solid LaSb from the Materials Project", "solid LaZn₁₃ from the Materials Project"], "adds_to_formation_energy_eV": 1.88}}, "structure": {"origin_choice": 2, "cell": {"a": 4.228, "c": 9.602}, "sites": [["La", "2c", 0.25, 0.25, 0.3796], ["Zn", "2a", 0.75, 0.25, 0], ["Sb", "2c", 0.25, 0.25, 0.8226], ["O", "2b", 0.75, 0.25, 0.5]], "relaxed_in": "r²SCAN", "starting_structure": "a calculated one from the Materials Project"}, "ground_state": {"method": "r²SCAN", "program": "our DFT code", "energy_above_hull_meV_per_atom": 0, "magnetic_order": "none"}, "notes_on_the_results": {"notes": ["Aligned by the mean electrostatic potential, HSE06's valence-band top lies 0.17 eV below r²SCAN's, and its conduction-band bottom 0.23 eV above r²SCAN's, whose gap is 0.19 eV with the supercell's settings. Spin–orbit coupling is left out, and may narrow that gap by up to a few tenths of an eV. Unless it is said below, a deep level stays put while those edges move, so its depth changes by that edge's shift.", "The level (0/−1) is shallow: no deeper state of its hole was found by a search that began in PBEsol, and a hydrogen-like model with a calculated band mass of 0.55 free-electron masses binds it by roughly 0.012 eV. The level (−1/−2) is shallow: no deeper state of its hole was found by a search that began in PBEsol, and a hydrogen-like model with a calculated band mass of 0.55 free-electron masses binds it by roughly 0.047 eV. The level (−2/−3) is shallow: no deeper state of its hole was found by a search that began in PBEsol, and a hydrogen-like model with a calculated band mass of 0.55 free-electron masses binds it by roughly 0.11 eV.", "At a charge of −3, its 4 nearest O (at first 2.41 Å away) move about 0.3 Å outwards.", "The size correction reaches 1.9 eV, so the energy at a charge of −3 is less sure.", "The remaining notes are on the crystal's structure and ground state.", "In r²SCAN, a gap as narrow as this crystal's is often half the real one, or less."], "on_the_method": {"known_error": "This sort of defect wasn't checked systematically, but donors' levels deeper than 0.1 eV were 0.4 eV from measured ones on average, and anion vacancies' 0.6 eV; formation energies were 0.5 eV off for Schottky and Frenkel pairs, nearly all in halides, and a like calculation of neutral oxygen vacancies was 0.8 eV off."}}, "run_times": {"this_property": ["Our DFT code, r²SCAN single point (8 atoms, 64 k-points): 8 s on 4 vCPUs (Intel Xeon).", "Our DFT code, HSE06 single point (8 atoms, 147 k-points): 2.0 min on 16 vCPUs (Intel Xeon).", "Our DFT code, HSE06 single point with band energies, 5 runs (8 atoms, 147 k-points): from 2.5 min (bands at 5 k-points) to 4.9 min (bands at 9 k-points) on 16 vCPUs (Intel Xeon), summing to 19 min.", "Our DFT code, r²SCAN single point with band energies (8 atoms, 147 k-points, bands at 4 k-points): 11 s on 4 vCPUs (Intel Xeon).", "Our DFT code, r²SCAN DFPT permittivity and Born charges with their ground state (8 atoms, 75 k-points): 5.6 min on 4 vCPUs (Intel Xeon).", "Our DFT code, r²SCAN DFPT Γ-point phonons with their ground state (8 atoms, 75 k-points): 6.2 min on 16 vCPUs (Intel Xeon).", "pydefect, finite-size charge corrections, 10 runs: 2 s each on 4 vCPUs (AMD EPYC), summing to 20 s.", "Its runs, timed or not, include those on the perfect crystal, and any on an element, but not those behind its hull of competing phases."]}}